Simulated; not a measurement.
{"formula": "MoSi2", "space_group": "P6_222", "property": "surface energy and band edges", "of": {"face": "(1 0 -1 1)", "termination": "half a plane of Si, with Si at 0.59 Å beneath it as cut"}, "method": {"name": "r²SCAN on a slab, with HSE06 for the band edges that are marked so", "program": "dft", "known_error": "In our tests on ten faces, ionisation energies were on average 0.4 eV off in HSE06 and 0.8 in r²SCAN, and up to 1.1 and 1.7 too low (MgO), and seven faces' affinities 0.3 and 0.4 eV off on average, and up to 0.9 and 1.2; the surface energy is untested."}, "notes": ["The band edges given are the crystal's own.", "Broken Si–Si bonds may be left dangling, and a face that rebonds can have a far lower energy and other band edges.", "The surface stress is rough: in our test on one face of a metal, it went from 0.8 to 1.9 N/m with the mesh and the thickness.", "The cut leaves half of one plane on each side, and a face that ends in a whole plane can have very different values.", "The cut breaks 28.4 Mo–Si (2.57 to 2.67 Å), 28.4 Si–Si (2.55 to 2.67 Å) and 5.7 Mo–Mo (3.17 Å) bonds per nm², for the two new faces together.", "The slab is bare and stoichiometric. A learned potential (PET-OMat) chose its cut and starting positions, from which r²SCAN relaxed it, with its middle held. A reconstruction may have been missed.", "The remaining notes are on the crystal's structure and ground state.", "A real form can lie above another if it is made at high pressure or temperature. DFT can also misrank two forms, as r²SCAN puts rutile above anatase, and hcp Co above bcc.", "In an intermetallic compound, boride, carbide or silicide of a transition metal, the gap in r²SCAN can be too wide as well as too narrow."], "caution": "Some of these results are doubtful; see the notes after them.", "values": {"surface_energy_J_per_m2": 2.14, "ionisation_energy_eV": 4.37, "electron_affinity_eV": 4.22, "ionisation_energy_hse06_eV": 4.4, "electron_affinity_hse06_eV": 3.86, "work_function_eV": 4.65, "gap_at_face_eV": 0.0, "tensile_surface_stress_averaged_over_directions_N_per_m": 2.6, "outer_atoms_move_out_from_slab_middle_A": {"Si": -0.11}}, "measured": ["Measured on MoSi2 (I4/mmm): work function 4.73 eV."], "structure": {"cell": {"a": 4.584, "c": 6.576}, "sites": [["Mo", "3c", 0.5, 0, 0], ["Si", "6i", 0.1639, 0.3278, 0]], "relaxed_in": "r²SCAN", "starting_structure": "a calculated one from the Materials Project", "slab": {"atoms": 54, "thickness_A": 20.4, "surface_cell": {"a": 4.58, "b": 8.02, "gamma": 73.4}}}, "ground_state": {"method": "r²SCAN", "program": "dft", "energy_above_hull_meV_per_atom": 30, "magnetic_order": "none"}, "notes_on_the_results": {"notes": ["The face has states of its own at the Fermi level. Moments or a larger reconstruction could open a gap and lower the energy.", "In the slab's middle the Fermi level lies 0.3 eV under the crystal's gap. In a thick crystal, charge would pass between the face and the inside and bend the bands, so the ionisation energy and the affinity may be too low by about as much.", "HSE06 was run on a mesh that is coarse for a slab with no gap, so its band edges are less sure.", "Another cut of this face gives 2.14 J/m², as the mean of its two sides.", "The remaining notes are on the crystal's structure and ground state.", "The crystal lies 30 meV per atom above another structure of this formula, a measured one (COD 1010282) in space group I4/mmm."]}, "run_times": {"this_property": ["The learned potential PET-OMat, first guess at the structure, which DFT may not use (9 atoms): 7 s on 4 vCPUs (AMD EPYC).", "The learned potential PET-OMat, screening and relaxations of candidate slabs, 3 runs (at most 128 atoms): from 55 s (1 face) to 3.0 min (14 faces) on 16 vCPUs, summing to 5.0 min.", "r²SCAN relaxation in a fixed cell, 2 runs (18 atoms, cell with vacuum): 17 s (64 k-points, 4 steps) and 19 s (25 k-points, 5 steps) on 4 vCPUs.", "r²SCAN relaxation in a fixed cell, 16 runs (cell with vacuum): from 14 s (27 atoms, 20 k-points, 5 steps) to 2.4 min (90 atoms, 25 k-points, 6 steps) on 16 vCPUs, summing to 16 min.", "r²SCAN single point, 9 runs: from 8 s (18 atoms, 25 k-points, cell with vacuum) to 1.9 min (9 atoms, 1,836 k-points) on 4 vCPUs, summing to 4.9 min.", "r²SCAN single point, 23 runs: from 16 s (54 atoms, 9 k-points, cell with vacuum) to 3.8 min (90 atoms, 60 k-points, cell with vacuum) on 16 vCPUs (AMD EPYC), summing to 30 min.", "HSE06 single point with band energies (9 atoms, 144 k-points, bands at 1 k-point): 22 s on 16 vCPUs (AMD EPYC).", "r²SCAN single point with band energies, 2 runs (9 atoms, bands at 1 k-point): 5 s (245 k-points) and 6 s (144 k-points) on 4 vCPUs (AMD EPYC).", "HSE06 single point, 6 runs (cell with vacuum): from 92 s (18 atoms, 25 k-points) to 23 min (36 atoms, 15 k-points) on 16 vCPUs (AMD EPYC), summing to 86 min.", "Together these used 37 vCPU-hours.", "These runs were for 6 cuts of its faces together."]}}